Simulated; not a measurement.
{"material": "amorphous Sn₆₂Al₃₈ oxide", "nominal_atomic_percent": {"Al": 13.52, "O": 64.41, "Sn": 22.06}, "how_its_cells_were_made": "The learned potential PET-MAD-S 1.6 cooled 6 melts of about 103 atoms (starting temperature 3300 to 3800 K) at 73 to 83 K/ps, with its pressure corrected to DFT's, to 45% of their starting temperature, and then to 300 K in a few ps. VASP, in r²SCAN+rVV10 without spin, then relaxed each glass's atoms and volume at 0 K. Springs kept the hot anions from pairing. So fast a quench leaves more disorder than a real glass has, and the composition may really crystallise or unmix.", "cell": "Number 1 of 6. One cell's values scatter about the glass's.", "atoms_in_the_cell": {"Al": 14, "O": 65, "Sn": 22}, "structure": {"method": "A learned potential's quench, last relaxed in r²SCAN+rVV10 by our DFT code.", "cubic_cell_side_angstrom": 10.807, "positions_angstrom": {"Al": [[2.15, 6.22, 2.56], [1.61, 9.08, 5.64], [10.51, 6.2, 8.3], [4.14, 6.01, 9.28], [4.95, 3.2, 8.66], [3.81, 0.03, 4.35], [7.95, 7.93, 6.83], [8.73, 9.05, 1.94], [7.77, 3.9, 1.35], [6.99, 6.49, 0.6], [9.16, 2.18, 3.46], [1.51, 9.45, 2.63], [0.09, 4.51, 3.09], [9.3, 10.74, 5.88]], "O": [[7.79, 2.49, 0.31], [8.7, 0.84, 4.48], [5.06, 9.93, 5.36], [5.88, 3.76, 1.56], [3.91, 2.84, 2.76], [8.81, 6.89, 5.65], [2.3, 7.94, 2.1], [2.42, 9.71, 4.19], [9.51, 9.86, 0.5], [8.69, 3.59, 7.0], [4.54, 4.35, 9.93], [1.96, 0.07, 1.75], [7.7, 3.06, 3.04], [0.59, 2.63, 8.18], [1.13, 7.15, 7.77], [3.64, 6.76, 5.71], [10.54, 7.21, 10.21], [3.04, 1.39, 5.02], [10.68, 9.45, 8.79], [3.63, 5.74, 1.74], [2.77, 6.89, 10.03], [0.07, 1.46, 10.5], [5.72, 4.12, 7.34], [4.36, 4.23, 4.87], [6.31, 7.48, 6.1], [8.88, 0.7, 9.08], [3.46, 2.27, 8.66], [9.65, 4.06, 1.73], [3.19, 9.32, 10.24], [5.07, 8.86, 1.73], [6.73, 4.92, 4.87], [2.73, 9.04, 7.02], [2.24, 3.15, 0.24], [7.59, 0.65, 6.74], [8.31, 8.03, 3.33], [5.18, 0.44, 3.23], [8.13, 5.24, 10.77], [10.69, 9.55, 5.66], [5.04, 10.17, 8.24], [10.78, 5.24, 6.79], [7.62, 9.03, 8.32], [4.5, 1.07, 0.27], [0.23, 4.85, 9.48], [10.12, 3.34, 4.4], [6.98, 10.64, 10.61], [9.95, 5.98, 3.58], [8.97, 7.08, 8.17], [1.75, 3.68, 6.03], [4.88, 6.88, 7.98], [1.79, 5.2, 3.99], [8.0, 7.93, 0.6], [6.17, 1.98, 5.05], [7.16, 5.71, 2.2], [7.48, 10.36, 2.46], [5.4, 6.71, 10.64], [2.96, 5.04, 8.05], [10.59, 9.03, 2.81], [9.95, 1.35, 2.12], [1.9, 0.01, 8.67], [1.16, 7.47, 5.04], [8.11, 9.39, 5.62], [1.26, 3.03, 2.84], [10.37, 1.12, 6.62], [0.84, 5.53, 1.67], [6.2, 1.98, 8.51]], "Sn": [[5.24, 5.65, 6.14], [5.72, 10.66, 1.36], [1.92, 3.69, 9.09], [7.99, 6.13, 3.92], [7.08, 2.62, 6.73], [9.07, 8.52, 9.73], [1.03, 1.73, 1.4], [10.15, 5.47, 0.36], [6.84, 10.73, 4.51], [3.84, 7.74, 0.72], [5.79, 3.39, 3.61], [1.84, 5.83, 6.16], [3.68, 0.36, 9.42], [10.08, 7.94, 4.45], [6.97, 0.09, 8.61], [4.0, 3.88, 1.04], [0.04, 0.73, 8.58], [1.76, 8.6, 8.96], [2.67, 3.17, 4.35], [4.69, 8.57, 6.84], [10.54, 3.24, 6.4], [8.9, 0.96, 0.32]]}}, "density": {"method": "The volume that VASP's r²SCAN+rVV10 gave after the learned potential's quench.", "known_error": "It was 4% from the measured density (root mean square) in 45 oxide glasses and dense films.", "g_per_cm3": 5.3}, "thermal_conductivity": {"method": "Calculated by the harmonic theory of Allen and Feldman, in r²SCAN+rVV10 without spin, by our plane-wave PAW DFT code. That relaxed the cell's atoms again at its volume, to 0.003 eV/Å, and found its force constants by perturbation theory, at 500 eV and Γ. They were interpolated to 4×4×4 wavevectors, with the long-ranged forces of the Born charges. A mode's diffusivity sums its couplings to the others by the heat flux, and we gave that sum's delta function a Gaussian's standard deviation of 1.3 meV, which is four spacings of the lower half of the modes. The modes have Bose–Einstein statistics, and the structure is frozen at every temperature. Anharmonicity, the long free paths of sound waves, any electrons' heat and a film's interfaces are left out.", "known_error": "It usually reads low, and it failed its check on films. For about 55 bulk oxide glasses at room temperature, it gave a median 0.8 of the measured value, and 0.65 to 1.1 for eight in ten. About a quarter of those were measured as diffusivities, which we multiplied by our own heat capacities. For 19 oxide and nitride films the median was 0.8 too, but that range was 0.5 to 1.6, and it predicted the changes between one laboratory's films no better than assuming none. In–Zn and In–Ga–Zn oxides read 0.45 to 0.75, and no oxide of Hf or Zr could be checked. Other temperatures are nearly unchecked, and the cold values can be much lower still, as Si₃N₄'s was at 100 K.", "at_300_k_w_per_m_k": 0.822, "along_x_y_and_z_at_300_k_w_per_m_k": [0.851, 0.843, 0.774], "by_temperature_w_per_m_k": {"100 K": 0.402, "150 K": 0.561, "200 K": 0.677, "250 K": 0.762, "300 K": 0.822, "400 K": 0.9, "500 K": 0.943, "600 K": 0.97}}, "dielectric_response": {"method": "Perturbation theory in r²SCAN+rVV10 by our DFT code, on a shifted 2×2×2 mesh, with the ions' part from the harmonic modes at Γ. One soft mode can dominate that part in a cell.", "known_error": "These weren't themselves checked against measurements. In 356 oxide cells both constants were a median 2% above those of a method in VASP, whose static constant erred by about 25% against measured oxides. That one was 1.6 to 1.8 times too high for five of nine films with much La or Zr, and only 0.4 to 0.6 of the four highest measured constants, those of Nb₂O₅, SrTa₂O₆, LaLuO₃ and a bismuth borate.", "electronic_dielectric_constant": 3.65, "static_dielectric_constant": 10.8, "mean_born_charges_e": {"Al": 2.88, "O": -1.97, "Sn": 3.98}}, "run_times": ["r²SCAN+rVV10 relaxation, perturbation theory with a field and Allen–Feldman sums in our DFT code (101 atoms): 563 s on 16 vCPUs (AMD EPYC)."]}